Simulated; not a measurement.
{"formula": "Pt6AuB3", "space_group": "P1", "property": "Bader charges", "method": {"name": "r²SCAN, with Bader's analysis of the density", "program": "our DFT code", "known_error": "In our tests on over 100 crystals, our DFT code's and VASP's mean charges of an element differed by 0.01 e in the median, and by about 0.3 e at most, in perchlorates, where our DFT code's match a calculation with all the electrons."}, "notes": ["Sites are numbered by element in the order of the structure's list, and are given only where an element's atoms differ by 0.05 e or more.", "A Bader charge is not an oxidation state: in a salt it's usually smaller, and in an alloy it also counts how the atoms share the space.", "Our own script averages the atoms' charges, and gives any maximum of the density on a bond between two like atoms of a non-metal or metalloid to those atoms.", "Electrons between the atoms, as in an electride, count as an atom's unless the density has a maximum there.", "The values leave out spin–orbit coupling."], "values": {"mean_charges_e": {"Pt": -0.27, "Au": 0.06, "B": 0.52}, "charges_of_unlike_sites_e": {"Pt1": -0.21, "Pt2": -0.19, "Pt3": -0.37, "Pt4": -0.28, "Pt5": -0.25, "Pt6": -0.32, "B1": 0.46, "B2": 0.53, "B3": 0.57}, "mean_basin_volumes_Å3": {"Pt": 17.0, "Au": 17.4, "B": 6.0}}, "structure": {"cell": {"a": 5.578, "b": 5.623, "c": 5.608, "alpha": 65.4, "beta": 60.45, "gamma": 85.13}, "sites": [["Pt", "1a", 0, 0, 0], ["Pt", "1a", 0.0196, 0.0861, 0.4556], ["Pt", "1a", 0.0408, 0.5185, 0.5806], ["Pt", "1a", 0.3961, 0.4545, 0.8413], ["Pt", "1a", 0.4998, 0.992, 0.5016], ["Pt", "1a", 0.7465, 0.4932, 0.201], ["Au", "1a", 0.497, 0.9361, 0.0166], ["B", "1a", 0.1085, 0.7413, 0.7768], ["B", "1a", 0.3604, 0.3828, 0.2594], ["B", "1a", 0.7638, 0.6979, 0.4427]], "relaxed_in": "r²SCAN", "starting_structure": "a calculated one from the Alexandria database"}, "ground_state": {"method": "r²SCAN", "program": "our DFT code", "energy_above_hull_meV_per_atom": 94, "magnetic_order": "none"}, "run_times": {"this_property": ["Our DFT code, r²SCAN single point with Bader charges (10 atoms, 9×9×9 k-mesh): 43 s on 16 vCPUs (AMD EPYC)."]}}